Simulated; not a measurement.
{"formula": "C6H12O2N2", "space_group": "P-1", "property": "relaxed structure and formation energy", "method": {"name": "r²SCAN+rVV10", "program": "dft", "known_error": "On molecular and organic crystals with hydrogen in our tests, none with a Hubbard U, it put 14 formation energies 0.1 eV per atom below their measured enthalpies, and made volumes 5% too small, on average. Its competing phases and elements may have used any of our builds. Put on one zero, their energies agreed within 0.13 meV per atom in nine of ten, but about one magnetic run in fifty ended in another state."}, "notes": ["The hull is built from a list of measured and predicted phases of these elements, in the same method. Most of those were relaxed by a learned potential and then loosely by DFT, which in a few left the potential's cell as it was.", "The formation energy leaves out zero-point energy, which matters with so much hydrogen, and in our tests those of compounds rich in N–H bonds lay 0.06 to 0.19 eV per atom below their measured enthalpies.", "The cohesive energy is relative to free atoms, and not to free molecules.", "An organic compound can lie far above the hull and still keep, since its bonds change only over high barriers.", "A label such as C1 counts that element's sites, in the structure's order.", "The formation energy is relative to graphite, H₂ molecules, O₂ molecules and N₂ molecules.", "In a crystal of molecules, the gap in r²SCAN+rVV10 was typically 35 to 45% narrower than by G₀W₀ in our tests."], "caution": "Some of these results are doubtful; see the notes after them.", "values": {"formation_energy_eV_per_atom": -0.398, "energy_above_hull_meV_per_atom": 61, "cohesive_energy_eV_per_atom": 4.47, "band_gap_eV": 4.84, "gap_is_direct": false, "least_direct_gap_eV": 4.99, "density_g_per_cm3": 1.45, "volume_Å3_per_atom": 7.52, "magnetic_order": "none", "dimensions_of_bonding": 0, "is_polar": false, "nearest_neighbours_Å": {"H–N": 1.02, "C–H": 1.09, "C–O": 1.25}, "neighbours": {"C1 and C3": "2 H at 1.09 to 1.10 Å (106° apart) and 2 C at 1.51 to 1.52 Å (C–C–C 112 to 114°)", "C2": "1 O at 1.25 Å, 1 N at 1.33 Å (O–C–N 122°) and 1 C at 1.51 Å", "H1, H2, H3 and H5": "1 C at 1.09 to 1.10 Å", "H4 and H6": "1 N at 1.02 Å, facing 1 O at 1.87 to 1.93 Å (N–H···O 145 to 179°)", "O": "1 C at 1.25 Å", "N": "2 H at 1.02 Å (118° apart) and 1 C at 1.33 Å"}, "lowest_mixture_of_other_formulas": [{"formula": "NH3·H2O", "space_group": "Pbca", "share_of_atoms": 0.636, "formation_energy_eV_per_atom": -0.675}, {"formula": "C", "share_of_atoms": 0.25}, {"formula": "CH4", "space_group": "I-43m", "share_of_atoms": 0.114, "formation_energy_eV_per_atom": -0.258, "structure_is_from": "the Materials Project"}], "energy_above_that_mixture_meV_per_atom": 61}, "measured": ["Measured at 273 K: a = 5.110 Å, b = 5.572 Å, c = 7.047 Å, α = 69.58°, β = 87.12° and γ = 75.46° (Seaton and Tremayne, Chemical Communications, 2002; COD 7111201). The relaxed volume is 9.1% smaller. In the measured cell, the relaxed fractional coordinates put every atom but H within 0.16 Å of its measured place, and every H within 0.30 Å. A measured place of H is often rough, above all where it was found with X-rays, which hardly see H and put it too near the atom that it is bonded to.", "Measured: volume 8.27 Å³/atom (273 K, diffraction)."], "structure": {"cell": {"a": 5.066, "b": 5.346, "c": 6.978, "alpha": 66.83, "beta": 85.87, "gamma": 72.36}, "sites": [["C", "2i", 0.0441, 0.4418, 0.4154], ["C", "2i", 0.1025, 0.7751, 0.808], ["C", "2i", 0.1901, 0.6259, 0.6592], ["H", "2i", 0.1158, 0.5959, 0.2829], ["H", "2i", 0.2213, 0.2488, 0.4753], ["H", "2i", 0.2778, 0.7628, 0.5254], ["H", "2i", 0.2448, 0.9489, 0.9761], ["H", "2i", 0.3611, 0.4312, 0.7357], ["H", "2i", 0.4994, 0.788, 0.8425], ["O", "2i", 0.1434, 0.1568, 0.1446], ["N", "2i", 0.2991, 0.8361, 0.8825]], "relaxed_in": "r²SCAN+rVV10", "before_relaxation": {"source": "a measured one from the Crystallography Open Database", "space_group": "P-1", "cell": {"a": 5.11, "b": 5.572, "c": 7.047, "alpha": 69.58, "beta": 87.12, "gamma": 75.46}, "sites": [["C", "2i", 0.047, 0.437, 0.422], ["C", "2i", 0.099, 0.792, 0.805], ["C", "2i", 0.168, 0.653, 0.654], ["H", "2i", 0.144, 0.54, 0.287], ["H", "2i", 0.194, 0.249, 0.497], ["H", "2i", 0.257, 0.781, 0.525], ["H", "2i", 0.261, 0.923, 0.999], ["H", "2i", 0.325, 0.468, 0.716], ["H", "2i", 0.494, 0.796, 0.85], ["O", "2i", 0.141, 0.155, 0.154], ["N", "2i", 0.3017, 0.839, 0.8929]]}}, "notes_on_the_results": {"notes": ["DFT reaches this structure both by itself and after a learned potential has taken the relaxation's first steps. No distortion of lower symmetry was looked for, except any that an order of spins or orbitals brings, so the crystal may be unstable against one.", "Its volume ends 9% smaller than in the measured structure from which it began. The calculation leaves out thermal and zero-point expansion.", "The strongest bonds, judged by their lengths, form separate C₆H₁₂O₂N₂ groups, and the shortest contact between those is H–O at 1.87 Å. Between atoms other than H it is O–N at 2.83 Å.", "Learned potentials relaxed some other structures of this formula and put them higher, and DFT didn't calculate them, so one may still be lower.", "No moments survive from a start with parallel spins.", "The band gap is indirect, from Γ to the zone-boundary point k = (0, 0.5, 0.5). The least direct gap lies at the zone-boundary point k = (0, 0.5, 0.5). Here k is in the reciprocal axes of the conventional cell."]}, "run_times": {"relaxation_and_ground_state": ["The learned potential PET-MAD, first guess at the structure, which DFT may not use (22 atoms): 15 s on 4 vCPUs (AMD EPYC).", "r²SCAN+rVV10 single point, 2 runs (22 atoms, 60 k-points, spin-polarised): 5 to 6 s each on 16 vCPUs (AMD EPYC).", "r²SCAN+rVV10 relaxation, 5 runs (22 atoms): from 7 s (72 k-points, 2 steps) to 17 s (60 k-points, 14 steps) on 16 vCPUs (AMD EPYC), summing to 57 s.", "r²SCAN+rVV10 single point with band energies, 2 runs (22 atoms, 72 k-points): 7 s (bands at 229 k-points) and 8 s (bands at 30 k-points) on 16 vCPUs (AMD EPYC).", "Together these used 23 vCPU-minutes."]}}